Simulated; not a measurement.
{"formula": "V4NiRh4", "space_group": "I4/mmm", "property": "magnetocrystalline anisotropy and orbital moments", "method": {"name": "r²SCAN with spin–orbit coupling, in the projected form, by second variation, summed by tetrahedra, without the spins' canting", "program": "dft", "known_error": "On 20 ferromagnetic metals in our tests, given their measured structures and orders, it had the measured easy direction for 16 and the anisotropy constant within a factor of two for 10, but another order can reverse its sign. r²SCAN has no unique form for spins that can tilt. On 60 random magnets with small cells, in the DFT code but with smearing, older PAW data and coarser k-meshes, the spin–orbit part in its multicollinear form, which we trust less, differed from the projected form's by a median of 21%, and had the other sign for 6."}, "notes": ["In the calculated order, spins are opposed in half of the V–V pairs at 2.71 Å and in half at 2.88 Å. The real crystal's pattern can be another.", "The anisotropy is for 0 K, and includes the dipolar energy. We haven't tested the orbital moments against measurements.", "The remaining notes are on the crystal's structure and ground state.", "r²SCAN can give a metal moments that are too large, or that the real one lacks, and can choose the wrong order."], "caution": "The crystal's structure or ground state is in some doubt; see the notes after the results.", "structure": {"cell": {"a": 8.128, "c": 3.588}, "sites": [["V", "8i", 0.3227, 0, 0], ["Ni", "2a", 0, 0, 0], ["Rh", "8h", 0.3362, 0.3362, 0]], "relaxed_in": "r²SCAN", "starting_structure": "a calculated one from the Alexandria database"}, "values": {"anisotropy_constant_MJ_per_m3": 0.19, "anisotropy_energy_meV_per_magnetic_atom": 0.035, "easy_axis": "a", "hard_axis": "[0 0.04 1]", "direction_is_clear_of_the_k_point_error": true, "orbital_moments_μB": {"spins along a": {"V": -0.005, "Ni": -0.001}, "spins along [0 1 −0.23]": {"V": -0.006, "Ni": 0.002}}}, "ground_state": {"method": "r²SCAN", "program": "dft", "energy_above_hull_meV_per_atom": 84, "magnetic_order": "antiferromagnetic", "kind_of_order_is_decided_in_this_method": false}, "notes_on_the_results": {"notes": ["Spin–orbit coupling is added to the collinear state by second variation. In r²SCAN the spin moments within atomic spheres are V ±0.69 and ±0.56 μB.", "The easiest direction is a. Spins along [0 1 −0.23] cost 0.0351 meV per magnetic atom more, and along [0 0.04 1], the hardest, 0.0580. The barrier between the first two is K = 0.190 MJ/m³, to within about 0.042 from the k-points and how they are summed. The order has less symmetry than the crystal, and this is for the domain whose spins are reversed by the shortest step along [1 1 −1] and kept by that along [111].", "In meV per magnetic atom, the energy along [0 1 −0.23] less that along a is made of +0.0185 from spin–orbit coupling in second variation with smearing, +0.0156 from removing the smearing and +0.0010 from the dipolar fields between the atoms (without a sample's shape). Half the change in each element's spin–orbit energy is V −0.0006, Ni +0.0001, Rh +0.0191. That splits what two elements cause together equally between them, and would add up to the first part if second order were exact. The shares leave out what removing the smearing adds, so they are at best a rough guide to which element causes the anisotropy.", "Orbital moments are means over a site's atoms, projected on orthogonalised (Löwdin) atomic orbitals, in second variation, and positive where parallel to the atom's spin.", "The dipolar part is summed over the spin density of the run without spin–orbit coupling. It leaves out each atom's field on itself, taking an atom to be all the points that lie nearest to it.", "In its projected form, r²SCAN sees the spin density only along the direction that is being tested, so a tilt of the spins away from that direction has no exchange field. Symmetry lets the spins cant when they lie along some of these directions. The projected form leaves out the energy of that canting, which can exceed the whole anisotropy, and reverse its sign.", "The finest k-mesh has 1,440 points. The directions' energies are summed on it by tetrahedra, which have no smearing but converge more slowly with the k-mesh. The density, the spin and orbital moments and the elements' shares have a Gaussian smearing of 0.1 eV. The PAW data and the cutoff, of 528 eV, are the defaults of the DFT code.", "The remaining notes are on the crystal's structure and ground state.", "In its magnetic order, a distortion strains the crystal by up to 0.3% and shifts atoms by up to 0.01 Å, which is averaged out in the structure that is given."]}, "run_times": {"this_property": ["r²SCAN single point (18 atoms, 180 k-points, spin-polarised): 79 s on 8 vCPUs (Intel Xeon).", "NumPy and SciPy, dipolar sum over the spin density: 13 s on 8 vCPUs (Intel Xeon).", "r²SCAN single point with force-theorem magnetic anisotropy, continued from the converged state (18 atoms, 180 k-points, 1,440-point k-mesh for the non-self-consistent bands, spin-polarised): 16 min on 8 vCPUs (Intel Xeon).", "Together these used 2.3 vCPU-hours."]}}